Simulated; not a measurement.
{"material": "amorphous SiO₂/largely crystalline HfO₂ with an oxide layer of 50% Dy and 50% Ta", "family": "dipole layers between amorphous silica and largely crystalline hafnia", "design": {"dopant": "Ta", "codopant": "Dy", "share": 50}, "added_cations_1e14_per_cm2": {"Dy": 3.63, "Ta": 3.63}, "method": "Learned potentials made this structure. NEP89 quenched the two films, and PET-MAD relaxed them, and then, with every mass set to 25 u, melted the middle of the stack at 5000 K, held it at 3200 K for 4.5 ps, cooled it to 1400 K in 9 ps and then to 100 K, and relaxed it. r²SCAN in our DFT code at 500 eV (PAW, Γ point, dipole correction) then relaxed it for up to 12 steps, towards 0.12 eV/Å. Atoms tagged 0 stayed where the potentials put them, and those tagged 2 moved as one body. The undoped stacks' and crystalline oxides' values were calculated beforehand in our DFT code, with the same PAW files. A threshold shift is the vacuum step of a blank, which is the same stack with a layer of HfO₂, less this stack's. The learned potential is poor for open 4f shells, so it melted Y in place of Dy, and only the DFT relaxation tells the two apart. There Dy is trivalent, with its 4f electrons held in the core, so their levels are left out of the gap.", "check_against_measurements": "This method missed its check: for six elements, differences between mean shifts were 0.32 V off, where 0.25 was allowed and predicting no change gives 0.44. That supports a large change's direction, and not its size. The other quantities are unchecked. Measured with Dy alone, in other stacks: about −0.25 V from a 1 nm cap, of which an unknown share reached the interface (Van Elshocht et al., Journal of Vacuum Science and Technology B 27, 209, 2009).", "limits": "There is no silicon channel, gate metal or fixed charge, and the layer was put at the interface by hand. The potentials have no explicit long-range electrostatics. PET-MAD's energies favour large dipoles more than r²SCAN's do, so it probably exaggerates differences between layers. The slab's free faces can set its gap. The melt's height is fixed by an assumed volume for each oxide, which the added thickness mostly repeats.", "note": "This is one small glass. Its step scatters from glass to glass by 0.6 to 1.2 V, depending on the layer, so only the mean of many is a prediction. A state's shares are as our DFT code divides it among the atoms, and another division would give other shares.", "caution": "Some of these results are doubtful; see the notes after them.", "zero_of_the_shifts": "The blank only adds HfO₂ to HfO₂, which should shift nothing, yet its vacuum step lies 0.26 ± 0.05 V from that of the stack with no layer, for an unknown cause. So the zero of these shifts is unsure by about that much, and those from the blank were mostly more negative than the measured ones. This layer's mean shift is negative from the blank and positive from the stack with no layer, so the calculation doesn't show which way it moves a threshold.", "threshold_shift_of_all_cells_V": {"mean": -0.116, "standard_error": 0.074, "cells": 128, "mean_from_the_stack_with_no_layer": 0.149}, "r2SCAN": {"vacuum_step_hafnia_less_silica_eV": -0.685, "slab_gap_eV": 3.86, "highest_filled_state_shares": {"Si": 0.01, "O": 0.94, "Hf": 0.04, "Dy": 0.01, "Ta": 0.0}, "lowest_empty_state_shares": {"Si": 0.01, "O": 0.37, "Hf": 0.06, "Dy": 0.02, "Ta": 0.55}, "threshold_shift_V": -1.156, "largest_force_left_eV_per_angstrom": 0.611, "dopants": {"Dy": {"effective_coordination_number": 5.55, "oxygen_bond_angstrom": 2.25, "share_of_its_oxygens_on_Si": 0.26, "share_of_its_oxygens_on_Hf": 0.7}, "Ta": {"effective_coordination_number": 5.24, "oxygen_bond_angstrom": 1.961, "share_of_its_oxygens_on_Si": 0.33, "share_of_its_oxygens_on_Hf": 0.57}}, "Si_O_Si_bridges": 43, "oxygens_on_one_Si": 10, "O_O_bonds": 0}, "structure_from_the_learned_potentials": {"cell_angstrom": [10.5, 10.5, 30.0], "elements": "Si O O O O Si Si O O O Si O Si O O Si Si O Si Si O O O O O O O Si O O Si O O O O O O O Si O Si Si O O Si O Si O O O O Si O O O O Si O O O Si O O Si O O Si O O Si Si Si O O O O Hf O O Hf Hf O O O O O Hf O O O O O Hf O O O Hf O O O O O O Hf O O Hf Hf Hf O O O O O Hf O O Hf Hf Hf O O Hf O O Hf O O O O Hf Hf O O Hf O Hf O Hf Hf O Hf Hf O Dy Dy Ta Dy O O Ta O O O O O O Dy O O Ta O O O O Ta O O", "tags": "111110100100100011010101010011010011110010011010100100100001111001011011112111211211121112121122212211112122121221111112222221212122112222122222111111111111111111111111", "positions_angstrom": [[6.75, 4.17, 12.036], [8.563, 6.621, 15.945], [4.35, 9.657, 13.502], [10.024, 9.913, 12.006], [7.829, 5.196, 12.676], [1.683, 9.349, 6.129], [9.109, 6.966, 9.745], [3.358, 4.165, 8.725], [4.925, 0.256, 5.887], [8.158, 8.087, 10.404], [9.61, 0.079, 6.314], [5.833, 0.377, 8.354], [2.862, 1.934, 11.73], [0.012, 7.313, 9.006], [5.95, 8.423, 5.558], [5.747, 9.278, 8.624], [8.554, 2.532, 10.19], [0.135, 4.782, 12.718], [7.364, 8.308, 6.402], [4.453, 0.716, 14.046], [2.105, 6.207, 7.973], [9.416, 7.078, 13.4], [8.967, 1.576, 6.136], [7.362, 9.595, 12.286], [4.511, 8.769, 7.678], [5.708, 9.128, 10.201], [7.072, 8.589, 7.985], [4.584, 9.181, 6.084], [8.386, 1.147, 10.992], [1.996, 3.304, 12.051], [1.116, 0.447, 8.435], [2.33, 0.192, 18.589], [8.209, 4.13, 6.826], [3.106, 8.949, 5.406], [0.688, 8.832, 17.005], [2.701, 7.218, 14.987], [7.409, 3.57, 10.678], [4.025, 1.731, 12.835], [8.014, 2.541, 7.058], [8.266, 6.064, 8.726], [9.547, 7.521, 14.965], [0.682, 6.831, 7.601], [0.907, 7.991, 6.523], [1.818, 8.645, 11.936], [6.81, 8.502, 11.217], [1.533, 2.036, 8.42], [8.613, 0.15, 12.248], [8.243, 2.182, 8.63], [1.444, 5.058, 10.275], [2.145, 10.183, 7.441], [6.48, 2.259, 6.65], [1.037, 9.988, 11.458], [10.131, 0.107, 7.871], [10.202, 5.732, 6.945], [6.602, 3.05, 13.172], [7.892, 6.78, 6.233], [8.597, 5.654, 7.176], [3.987, 2.076, 7.46], [8.492, 9.428, 5.994], [9.564, 6.041, 10.959], [0.72, 4.061, 11.318], [3.827, 6.324, 10.115], [10.056, 3.158, 10.604], [5.31, 1.259, 7.091], [0.48, 10.253, 5.435], [3.394, 1.998, 10.189], [3.064, 2.584, 8.658], [1.139, 10.227, 9.869], [5.928, 7.272, 11.788], [2.675, 5.5, 9.293], [4.623, 6.289, 11.56], [9.303, 5.777, 12.508], [4.189, 4.532, 14.788], [7.036, 4.998, 21.036], [1.966, 9.219, 22.78], [3.268, 8.69, 17.061], [5.46, 0.953, 20.341], [3.807, 5.451, 20.843], [8.965, 9.219, 22.778], [3.685, 9.14, 19.014], [7.877, 2.918, 18.041], [3.717, 8.893, 24.593], [5.165, 8.213, 19.879], [2.272, 7.528, 19.091], [0.233, 0.063, 20.963], [1.962, 1.246, 22.578], [1.884, 5.912, 20.207], [0.09, 5.385, 20.895], [3.685, 10.214, 20.876], [5.466, 3.967, 22.778], [8.6, 3.259, 19.972], [8.966, 3.971, 22.782], [5.714, 6.475, 20.409], [5.48, 5.631, 18.541], [3.715, 1.2, 24.533], [0.214, 6.452, 24.543], [3.717, 10.332, 23.062], [0.423, 6.614, 15.387], [7.216, 6.451, 24.538], [1.967, 3.971, 22.777], [3.166, 5.784, 17.018], [6.12, 3.642, 16.684], [3.57, 0.804, 15.426], [7.25, 6.995, 17.556], [0.218, 3.641, 24.592], [7.306, 0.385, 20.92], [5.465, 7.746, 24.168], [0.215, 10.334, 23.063], [9.846, 4.996, 16.482], [7.214, 3.641, 24.594], [3.741, 2.203, 20.529], [0.215, 8.894, 24.592], [8.963, 1.247, 22.582], [8.682, 3.745, 15.082], [2.03, 10.292, 16.432], [8.274, 5.101, 18.027], [3.422, 2.749, 17.475], [9.202, 1.348, 20.441], [8.731, 5.319, 20.085], [8.965, 7.747, 24.169], [8.967, 6.498, 22.584], [3.717, 6.451, 24.54], [5.465, 2.495, 24.168], [5.463, 1.246, 22.582], [0.215, 1.201, 24.535], [2.008, 1.05, 20.429], [7.214, 8.892, 24.593], [8.624, 1.04, 18.613], [5.463, 6.494, 22.585], [9.829, 3.299, 17.542], [8.966, 2.496, 24.168], [1.965, 7.748, 24.172], [2.059, 4.334, 19.108], [7.626, 6.984, 19.623], [0.216, 5.086, 23.069], [5.467, 9.217, 22.776], [3.716, 5.084, 23.067], [7.216, 1.2, 24.539], [1.33, 2.852, 17.668], [7.216, 5.083, 23.067], [1.964, 6.498, 22.587], [1.966, 2.496, 24.164], [7.217, 10.334, 23.065], [3.715, 3.642, 24.592], [9.164, 10.219, 16.885], [5.179, 1.527, 16.896], [2.868, 8.46, 13.553], [4.201, 3.824, 19.248], [5.884, 1.127, 14.67], [0.636, 2.177, 19.562], [4.876, 5.143, 16.385], [7.697, 8.821, 17.464], [1.148, 4.099, 15.963], [5.854, 6.649, 16.076], [5.085, 0.061, 18.538], [3.514, 6.64, 12.687], [8.654, 1.082, 13.599], [2.202, 5.138, 14.349], [9.362, 9.07, 15.05], [0.436, 6.134, 17.917], [1.78, 7.222, 17.031], [1.807, 0.768, 12.062], [7.646, 1.543, 16.393], [0.668, 1.171, 16.665], [5.306, 4.817, 11.707], [7.629, 2.306, 14.6], [6.057, 2.431, 19.045], [1.79, 9.59, 14.504]]}, "structure_after_r2SCAN": {"cell_angstrom": [10.5, 10.5, 30.0], "elements": "Si O O O O Si Si O O O Si O Si O O Si Si O Si Si O O O O O O O Si O O Si O O O O O O O Si O Si Si O O Si O Si O O O O Si O O O O Si O O O Si O O Si O O Si O O Si Si Si O O O O Hf O O Hf Hf O O O O O Hf O O O O O Hf O O O Hf O O O O O O Hf O O Hf Hf Hf O O O O O Hf O O Hf Hf Hf O O Hf O O Hf O O O O Hf Hf O O Hf O Hf O Hf Hf O Hf Hf O Dy Dy Ta Dy O O Ta O O O O O O Dy O O Ta O O O O Ta O O", "tags": "111110100100100011010101010011010011110010011010100100100001111001011011112111211211121112121122212211112122121221111112222221212122112222122222111111111111111111111111", "positions_angstrom": [[6.746, 4.066, 12.052], [8.528, 6.357, 15.961], [4.313, 9.487, 13.419], [10.018, 9.853, 12.027], [7.823, 5.105, 12.675], [1.683, 9.349, 6.129], [9.123, 6.932, 9.761], [3.358, 4.165, 8.725], [4.925, 0.256, 5.887], [8.174, 8.047, 10.418], [9.61, 0.079, 6.314], [5.833, 0.377, 8.354], [2.884, 1.838, 11.698], [0.012, 7.313, 9.006], [5.95, 8.423, 5.558], [5.747, 9.278, 8.624], [8.573, 2.448, 10.195], [0.126, 4.615, 12.674], [7.364, 8.308, 6.402], [4.451, 0.532, 13.981], [2.105, 6.207, 7.973], [9.506, 6.868, 13.417], [8.967, 1.576, 6.136], [7.35, 9.536, 12.292], [4.511, 8.769, 7.678], [5.721, 9.105, 10.197], [7.072, 8.589, 7.985], [4.584, 9.181, 6.084], [8.417, 1.044, 10.953], [2.038, 3.222, 12.002], [1.116, 0.447, 8.435], [2.578, 0.0, 18.34], [8.209, 4.13, 6.826], [3.106, 8.949, 5.406], [0.697, 8.583, 16.96], [2.524, 7.074, 14.835], [7.437, 3.47, 10.712], [4.046, 1.578, 12.788], [8.014, 2.541, 7.058], [8.266, 6.064, 8.726], [9.518, 7.247, 14.993], [0.682, 6.831, 7.601], [0.907, 7.991, 6.523], [1.788, 8.548, 11.804], [6.813, 8.456, 11.214], [1.533, 2.036, 8.42], [8.6, 0.098, 12.266], [8.243, 2.182, 8.63], [1.45, 5.012, 10.265], [2.145, 10.183, 7.441], [6.48, 2.259, 6.65], [1.009, 9.925, 11.433], [10.131, 0.107, 7.871], [10.202, 5.732, 6.945], [6.575, 2.971, 13.2], [7.892, 6.78, 6.233], [8.597, 5.654, 7.176], [3.987, 2.076, 7.46], [8.492, 9.428, 5.994], [9.563, 5.955, 10.94], [0.749, 3.958, 11.276], [3.849, 6.309, 10.083], [10.092, 3.06, 10.548], [5.31, 1.259, 7.091], [0.48, 10.253, 5.435], [3.416, 1.938, 10.156], [3.064, 2.584, 8.658], [1.109, 10.204, 9.848], [5.937, 7.204, 11.746], [2.675, 5.5, 9.293], [4.653, 6.205, 11.522], [9.314, 5.624, 12.478], [4.167, 4.201, 14.674], [7.05, 4.555, 20.866], [2.042, 8.721, 22.624], [3.272, 8.401, 16.862], [5.6, 0.517, 20.204], [3.839, 5.114, 20.707], [9.04, 8.721, 22.623], [3.877, 8.752, 18.753], [7.96, 2.547, 17.988], [3.792, 8.395, 24.437], [5.419, 7.519, 18.95], [2.4, 7.229, 18.968], [0.335, -0.421, 20.797], [2.038, 0.748, 22.423], [1.888, 5.54, 19.98], [0.183, 4.916, 20.763], [3.835, 9.622, 20.665], [5.541, 3.469, 22.623], [8.685, 2.862, 19.914], [9.042, 3.473, 22.626], [5.771, 6.037, 20.276], [5.546, 4.986, 18.516], [3.791, 0.702, 24.377], [0.29, 5.954, 24.388], [3.793, 9.834, 22.906], [0.378, 6.327, 15.482], [7.292, 5.953, 24.382], [2.042, 3.473, 22.621], [3.084, 5.515, 16.741], [6.313, 3.175, 16.284], [3.568, 0.615, 15.374], [7.122, 6.731, 17.572], [0.294, 3.143, 24.436], [7.4, -0.09, 20.787], [5.541, 7.249, 24.013], [0.29, 9.836, 22.907], [9.841, 4.736, 16.497], [7.29, 3.143, 24.438], [3.828, 1.66, 20.461], [0.29, 8.397, 24.436], [9.039, 0.749, 22.426], [8.787, 3.546, 15.114], [2.022, 10.022, 16.292], [8.264, 4.743, 17.97], [3.793, 2.82, 17.238], [9.353, 0.97, 20.34], [8.805, 4.936, 20.002], [9.04, 7.249, 24.014], [9.042, 6.0, 22.429], [3.793, 5.953, 24.385], [5.541, 1.997, 24.012], [5.539, 0.748, 22.426], [0.291, 0.703, 24.379], [2.1, 0.55, 20.263], [7.289, 8.394, 24.437], [8.71, 0.69, 18.553], [5.539, 5.996, 22.429], [9.951, 3.043, 17.609], [9.041, 1.998, 24.012], [2.04, 7.25, 24.017], [2.176, 3.906, 18.993], [7.714, 6.601, 19.612], [0.292, 4.588, 22.914], [5.542, 8.719, 22.621], [3.792, 4.587, 22.912], [7.292, 0.702, 24.384], [1.37, 2.57, 17.548], [7.292, 4.585, 22.911], [2.04, 6.0, 22.432], [2.041, 1.998, 24.009], [7.292, 9.836, 22.91], [3.791, 3.144, 24.437], [9.149, 9.905, 16.81], [5.27, 1.173, 16.803], [2.811, 8.304, 13.424], [4.285, 3.385, 19.322], [5.896, 0.881, 14.599], [0.751, 1.76, 19.514], [4.79, 4.573, 16.36], [7.664, 8.521, 17.37], [1.141, 3.808, 15.917], [5.774, 6.124, 16.154], [5.279, -0.33, 18.403], [3.529, 6.5, 12.64], [8.581, 1.026, 13.594], [2.208, 4.946, 14.356], [9.356, 8.798, 14.997], [0.533, 5.826, 18.029], [1.794, 6.966, 16.976], [1.8, 0.698, 12.025], [7.743, 1.187, 16.349], [0.698, 0.908, 16.597], [5.329, 4.733, 11.65], [7.542, 2.239, 14.686], [6.144, 2.043, 18.924], [1.735, 9.468, 14.352]]}, "notes_on_the_results": {"known_limit": "Where our DFT code holds a lanthanide's 4f shell in the core, it uses pslibrary's PAW files with an added f projector. That projector was set by agreement with VASP, so a repeat in VASP isn't wholly independent. "}, "run_times": ["melt and quench of 2 cells with the learned potential PET-MAD, 64 runs (168 atoms): 2,017 to 6,355 s each on 4 vCPUs (AMD EPYC, Intel Xeon).", "r²SCAN relaxation in our DFT code, 128 runs (168 atoms): 111 to 1,017 s each on 16 vCPUs (AMD EPYC, Intel Xeon).", "HSE06 single point in our DFT code, 4 runs (168 atoms): 610 to 1,222 s each on 16 vCPUs (AMD EPYC, Intel Xeon)."]}